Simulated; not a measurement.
{"formula": "Sc6Ni2Sb", "space_group": "Immm", "property": "relaxed structure and formation energy", "method": {"name": "r²SCAN", "program": "dft", "known_error": "On magnetic metals in our tests, it missed measured formation enthalpies by 0.08 eV per atom and volumes by 2% on average. Its competing phases and elements may have used any of our builds. Put on one zero, their energies agreed within 0.13 meV per atom in nine of ten, but about one magnetic run in fifty ended in another state."}, "notes": ["A learned potential took the relaxation's first steps, and DFT finished it. No distortion of lower symmetry was looked for, except any that an order of spins or orbitals brings, so the crystal may be unstable against one.", "The values with spin–orbit coupling rest on a further run, with no atom moved and the spins started along c. All the others leave it out.", "The hull is built from a list of measured and predicted phases of these elements, in the same method. Most of those were relaxed by a learned potential and then loosely by DFT, which in a few left the potential's cell as it was.", "In our tests the cohesive energies of 22 transition metals missed by 0.4 eV per atom on average, and a compound carries its elements' errors in proportion.", "The states at the Fermi level are averaged over about 0.1 eV.", "A label such as Sc1 counts that element's sites, in the structure's order.", "The formation energy is relative to hcp Sc (ferromagnetic in r²SCAN, unlike the real metal; the moments lower that metal by about 40 meV per Sc atom), ferromagnetic fcc Ni and rhombohedral Sb.", "Our list of phases has no other structure of this formula, so none was compared."], "caution": "Some of these results are doubtful; see the notes after them.", "values": {"formation_energy_eV_per_atom": -0.479, "energy_above_hull_meV_per_atom": 50, "cohesive_energy_eV_per_atom": 4.48, "band_gap_eV": 0.0, "states_at_fermi_level_per_eV_per_atom": 0.76, "unenhanced_sommerfeld_coefficient_mJ_per_K2_per_mol_of_atoms": 1.78, "density_g_per_cm3": 4.56, "volume_Å3_per_atom": 20.58, "magnetic_order": "ferromagnetic", "kind_of_order_is_decided_in_this_method": true, "net_moment_μB_per_formula_unit": 0.72, "formation_energy_with_spin_orbit_eV_per_atom": -0.478, "band_gap_with_spin_orbit_eV": 0.0, "states_at_fermi_level_with_spin_orbit_per_eV_per_atom": 0.76, "dimensions_of_bonding": 3, "is_polar": false, "nearest_neighbours_Å": {"Ni–Ni": 2.45, "Sc–Ni": 2.5, "Sc–Sb": 2.89}, "neighbours": {"Sc1": "2 Ni at 2.50 and 2.89 Å, 2 Sb at 2.89 and 3.19 Å and 8 Sc at 3.13 to 3.41 Å", "Sc2": "3 Ni (1 at 2.51 and 2 at 2.71 Å), 10 Sc at 3.13 to 3.48 Å and 1 Sb at 3.14 Å", "Sc3": "3 Ni (2 at 2.71 and 1 at 3.01 Å), 2 Sb at 3.07 and 3.35 Å and 10 Sc at 3.25 to 3.56 Å", "Ni1": "8 Sc (2 at 2.50, 4 at 2.71 and 2 at 3.01 Å), 1 Ni at 2.62 Å and 1 Sb at 3.17 Å", "Ni2": "1 Ni at 2.45 Å and 8 Sc (2 at 2.51, 4 at 2.71 and 2 at 2.89 Å)", "Sb1": "12 Sc (4 at 3.14, 4 at 3.19 and 4 at 3.35 Å) [icosahedron]", "Sb2": "8 Sc (4 at 2.89 and 4 at 3.07 Å) and 2 Ni at 3.17 Å"}, "lowest_mixture_of_other_formulas": [{"formula": "Sc12Ni5Sb", "space_group": "Immm", "share_of_atoms": 0.8, "formation_energy_eV_per_atom": -0.435, "structure_is_from": "Alexandria"}, {"formula": "Sc2Sb", "space_group": "P4/nmm", "share_of_atoms": 0.2, "formation_energy_eV_per_atom": -0.899, "structure_is_from": "the Materials Project"}], "energy_above_that_mixture_meV_per_atom": 50}, "structure": {"cell": {"a": 8.753, "b": 8.961, "c": 9.444}, "sites": [["Sc", "8l", 0, 0.2867, 0.2293], ["Sc", "8m", 0.1946, 0, 0.1748], ["Sc", "8n", 0.2966, 0.3173, 0], ["Ni", "4g", 0, 0.1464, 0], ["Ni", "4i", 0, 0, 0.37], ["Sb", "2b", 0, 0.5, 0.5], ["Sb", "2d", 0.5, 0, 0.5]], "relaxed_in": "r²SCAN", "before_relaxation": {"source": "a calculated one from the Alexandria database", "space_group": "Immm", "cell": {"a": 8.75, "b": 8.953, "c": 9.528}, "sites": [["Sc", "8l", 0, 0.2892, 0.2326], ["Sc", "8m", 0.1943, 0, 0.1752], ["Sc", "8n", 0.2944, 0.3156, 0], ["Ni", "4g", 0, 0.1493, 0], ["Ni", "4i", 0, 0, 0.3716], ["Sb", "2b", 0, 0.5, 0.5], ["Sb", "2d", 0.5, 0, 0.5]]}}, "notes_on_the_results": {"notes": ["DFT often gives a metal weak moments that the real one lacks, so this one's may not be real."]}, "run_times": {"relaxation_and_ground_state": ["The learned potential PET-OMat, first guess at the structure, which DFT may not use (18 atoms): 9 s on 4 vCPUs (AMD EPYC).", "r²SCAN single point, 2 runs (18 atoms): 39 s (5×5×5 k-mesh, light settings) and 70 s (3×3×3 k-mesh, spin-polarised) on 4 vCPUs (Intel Xeon).", "r²SCAN single point, 13 runs: from 14 s (18 atoms, 144 k-points, spin-polarised, light settings) to 12 min (36 atoms, 96 k-points, spin-polarised, light settings) on 16 vCPUs, summing to 31 min.", "r²SCAN relaxation, 2 runs (18 atoms): 50 s (256 k-points, 5 steps) and 1.7 min (108 k-points, spin-polarised, 6 steps) on 16 vCPUs (Intel Xeon).", "r²SCAN single point with band energies (18 atoms, 256 k-points, bands at 102 k-points, spin-polarised): 2.1 min on 16 vCPUs (Intel Xeon).", "r²SCAN single point with density of states (18 atoms, 4×4×4 k-mesh, 8×8×8 k-mesh for the density of states, spin-polarised): 30 s on 16 vCPUs (AMD EPYC).", "r²SCAN+SOC single point with density of states (18 atoms, 4×4×4 k-mesh, 8×8×8 k-mesh for the density of states): 5.1 min on 16 vCPUs (Intel Xeon).", "Together these used 11 vCPU-hours."]}}